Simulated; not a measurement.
{"title": "H* → H(g), at a surface Al atom on AlSb(110)", "sort": "desorption of a radical", "process": "epitaxy on AlSb from the vapour, or its doping, pretreatment or contamination", "equation": "H* → H(g)", "surface": "AlSb(110): unreconstructed, and the face of cleavage rather than the usual one of growth. It is clean but for the reacting site. The site is two bonded surface atoms (Al and Sb), of which the first bears H and the second nothing. The step takes place at the first of those two atoms. In the equation, * marks a group on the surface.", "series": [{"series": "desorption of a radical, as the crystal changes (reaction: H* → H(g); face: (110); cover of the other sites: none; other atom's group: nothing)", "what_changes": "the crystal", "here": "AlSb, at a surface Al atom"}, {"series": "desorption of a radical, as the reaction changes (crystal: AlSb; face: (110); cover of the other sites: none; other atom's group: nothing; at a surface Al atom)", "what_changes": "the reaction", "here": "H* → H(g)"}], "method": {"slab": "The slab has 5 atomic layers, and was built at the bulk's r²SCAN+rVV10 lattice constants. Its lowest layer is held, as is the underside's ending of H. The top's reconstruction and cover were chosen, and weren't tested against others. For this record DFT relaxed all but the 24 held atoms of the slab's 73 (Al₃₀Sb₃₀H₁₃), in a periodic cell of 13.06 by 12.32 Å at 90° (1.61 nm²) that is 25 Å high.", "dft": "Plane-wave PAW DFT in our DFT code, with a cutoff of 510 eV (around which the plane waves fade out), a 2×2 mesh of k-points shifted from Γ by 0.5 and 0.5 of a step, Gaussian smearing of 0.02 eV and a dipole correction. Each gas is one molecule in a box, at the same cutoff. Structures were converged on r²SCAN+rVV10's own forces, to 0.03 eV/Å unless a doubt says otherwise, by our optimiser, in which a learned potential only chooses the next point. Each energy is then a single point with a search for lower electronic states, magnetic ones included. The values in HSE06-D3(BJ), rev-vdW-DF2, RPBE and ωB97M-V are such single points on r²SCAN+rVV10's structures, and not those methods' own minima or saddles. RPBE has no dispersion term, so can put a state that dispersion binds, as it does a large adsorbed molecule, far too high.", "search": "Where a state's sites or forms were searched, that was done with the potential PET-MAD (PET-MAD-S 1.6, learned from r²SCAN without spin), with D3(BJ) added. DFT relaxed the lowest few, and its lowest is given, passing over any that were seen to have split or swapped atoms. A lower form may exist."}, "known_errors": ["Too few measurements were found to check this sort of step. Against the measured barrier to methyl's desorption from GaAs(001), whose face and coverage needn't be ours, r²SCAN+rVV10 was 0.37 eV too low (19% of its size). On the same structures the error was 0.26 eV (13%) in HSE06-D3(BJ), 0.36 eV (18%) in rev-vdW-DF2, 0.74 eV (38%) in RPBE.", "On our structures, mostly of non-metals, VASP's single points repeated 133 of r²SCAN+rVV10's barriers to 0.008 eV on average (1% of their mean size), and 159 reaction energies to 0.012 eV (1%). A finer k-mesh moved such values by under 0.01 eV on average (under 1%), and by 0.17 eV at most.", "Energies are electronic ones, extrapolated to no smearing, with no zero-point, thermal or entropy terms and no spin–orbit coupling. They hold for this slab and coverage, and the slab's size wasn't varied for this case."], "values": [{"quantity": "desorption energy", "definition": "The energy that it takes to break the Al–H bond and carry the radical to the gas, with the surface relaxed before and after. No path between the two was calculated.", "eV": {"r²SCAN+rVV10": 1.94, "HSE06-D3(BJ)": 1.82, "rev-vdW-DF2": 1.97, "RPBE": 1.77}, "agreement": "The slab's 3 methods with dispersion agree on the sign, and span 0.15 eV, or 8% of r²SCAN+rVV10's value. RPBE, without dispersion, has the same sign as r²SCAN+rVV10."}], "states": {"about": "All of these are r²SCAN+rVV10's, unless a key names another method. An atom's number is its place in the cell, and a bonded neighbour is any atom within about 1.3 times the sum of the covalent radii, which at a saddle can be a mere contact. Atoms' moments are Hirshfeld's. A slab's gap and edges are those of the whole thin slab at its k-points, surface states and underside included, so they aren't the material's own. Those points omit Γ, so they can overstate even the slab's gap, and serve only to compare states. The dipole is the whole cell's, and is positive where its positive end is on top.", "each": [{"state": "the surface before", "formula": "Al₃₀Sb₃₀H₁₃", "forms_relaxed_by_dft": 2, "bonded_neighbours_Å": {"Al8": "H73 1.59, Sb4 2.67, Sb20 2.69, Sb5 2.74", "H73": "Al8 1.59"}, "bader_charges_e": {"Al8": 1.96, "H73": -0.73}, "moments_muB": {"cell": 1.0, "Sb5": 0.62}, "gap_eV": {"r²SCAN+rVV10": 0.64, "HSE06-D3(BJ)": 0.96}, "band_edges_from_the_vacuum_eV": {"r²SCAN+rVV10": {"highest_filled": -5.37, "lowest_empty": -4.74}, "HSE06-D3(BJ)": {"highest_filled": -5.52, "lowest_empty": -4.56}}, "dipole_e_Å": 0.08, "positions_Å": "Sb4 2.16 4.31 16.40; Sb5 6.45 4.72 15.92; Al8 4.11 6.13 16.21; Sb20 4.36 7.58 13.95; H73 4.28 7.06 17.48"}, {"state": "the surface after", "formula": "Al₃₀Sb₃₀H₁₂", "forms_relaxed_by_dft": 2, "bonded_neighbours_Å": {"Al8": "Sb20 2.63, Sb5 2.64, Sb4 2.64"}, "bader_charges_e": {"Al8": 1.65}, "gap_eV": {"r²SCAN+rVV10": 1.44, "HSE06-D3(BJ)": 1.76}, "band_edges_from_the_vacuum_eV": {"r²SCAN+rVV10": {"highest_filled": -5.35, "lowest_empty": -3.91}, "HSE06-D3(BJ)": {"highest_filled": -5.51, "lowest_empty": -3.74}}, "dipole_e_Å": 0.14, "positions_Å": "Sb4 2.18 4.33 16.36; Sb5 6.54 4.34 16.36; Al8 4.36 5.61 15.58; Sb20 4.36 7.65 13.92"}, {"state": "H in the gas", "formula": "H", "bonded_neighbours_Å": {"H1": "none"}, "bader_charges_e": {"H1": 0.0}, "moments_muB": {"molecule": 1.0, "H1": 1.0}}]}, "run_times": ["relaxations with the learned potential PET-MAD and D3(BJ), 2 runs (72 to 73 atoms): 22 to 26 s each on 8 vCPUs (AMD EPYC).", "r²SCAN+rVV10 relaxation in our DFT code, with the learned potential PET-MAD choosing the steps, 4 runs (72 to 73 atoms): 37 to 684 s each on 16 vCPUs (AMD EPYC, Intel Xeon).", "r²SCAN+rVV10 single point in our DFT code, with a search for lower electronic states, 4 runs (72 to 73 atoms): 89 to 356 s each on 16 vCPUs (AMD EPYC, Intel Xeon).", "rev-vdW-DF2 single point in our DFT code, with a search for lower electronic states, 2 runs (72 to 73 atoms): 172 to 229 s each on 16 vCPUs (Intel Xeon).", "RPBE single point in our DFT code, with a search for lower electronic states, 2 runs (72 to 73 atoms): 97 to 133 s each on 16 vCPUs (Intel Xeon, Intel Xeon 6975P-C).", "HSE06-D3(BJ) single point in our DFT code, with a search for lower electronic states, 2 runs (72 to 73 atoms): 18 to 22 s each on one H100.", "ωB97M-V single point in our DFT code, with a search for lower electronic states (72 atoms): 57 s on one H100.", "r²SCAN+rVV10 relaxation of a molecule in our DFT code, with the learned potential PET-MAD choosing the steps (1 atoms): 35 s on 8 vCPUs (AMD EPYC).", "r²SCAN+rVV10 single point of a molecule in our DFT code, with a search for lower electronic states (1 atoms): 34 s on 8 vCPUs (AMD EPYC).", "rev-vdW-DF2 single point of a molecule in our DFT code, with a search for lower electronic states (1 atoms): 10 s on 8 vCPUs (AMD EPYC).", "RPBE single point of a molecule in our DFT code, with a search for lower electronic states (1 atoms): 7 s on 8 vCPUs (AMD EPYC).", "HSE06-D3(BJ) single point of a molecule in our DFT code, with a search for lower electronic states (1 atoms): 8 s on 8 vCPUs (AMD EPYC).", "ωB97M-V single point of a molecule in our DFT code, with a search for lower electronic states (1 atoms): 18 s on 8 vCPUs (AMD EPYC)."]}